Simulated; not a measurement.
{"formula": "SrNiS2", "space_group": "P4/nmm", "property": "electric field gradients and quadrupole couplings", "method": {"name": "r²SCAN", "program": "our DFT code", "known_error": "In our tests on 74 crystals, none a known magnet or with a U, 83 quadrupole couplings lay typically 10% from the measured ones, but small ones can be far off, and in four salts with nearly degenerate d orbitals Fe's Mössbauer splittings were mostly 1.6 to 3 times too large."}, "notes": ["The gradients are for atoms at rest. Vzz is the tensor's principal value of largest size. A coupling is the size of eQVzz/h, for the isotope's tabulated quadrupole moment Q (Stone, IAEA, INDC(NDS)-0833, 2021). A site's number counts its element's sites in the structure's order.", "The gradient at Ni is less sure than the known error says. In our repeats of gradients over 0.3 × 10²¹ V/m² that passed our other checks, our DFT code's and VASP's sizes differed by over a quarter at 17 of 48 sites of Ni and 12 of 44 of Ir, against 4% of all others.", "The gradients are those of the magnetic state, whose order, uneven filling of the orbitals or slight distortion can give a site a gradient or an asymmetry that the structure's symmetry forbids. Where it makes a site's atoms differ, the largest is given. An NQR line leaves out the hyperfine field of that order, which would split it.", "The remaining notes are on the crystal's structure and ground state.", "Without a U, r²SCAN can turn an insulating sulfide or selenide with moments into a metal, as r²SCAN did GaV₄S₈ in our tests, though most such metals had no gap in HSE06 either.", "r²SCAN can give a metal moments that are too large, or that the real one lacks, and can choose the wrong order."], "caution": "Some of these results are doubtful; see the notes after them.", "values": {"sites": {"Sr": {"Vzz_1e21_V_per_m2": 3.22, "asymmetry": 0.04, "isotope": "87Sr", "quadrupole_coupling_size_MHz": 23.8, "highest_NQR_line_MHz": 3.96}, "Ni": {"Vzz_1e21_V_per_m2": -3.83, "asymmetry": 0.08, "isotope": "61Ni", "quadrupole_coupling_size_MHz": 15.0, "highest_NQR_line_MHz": 7.51}, "S1": {"Vzz_1e21_V_per_m2": -1.82, "asymmetry": 0.83, "Vzz_axis": "along c", "isotope": "33S", "quadrupole_coupling_size_MHz": 3.06, "highest_NQR_line_MHz": 1.7}, "S2": {"Vzz_1e21_V_per_m2": 6.35, "asymmetry": 0.03, "Vzz_axis": "along c (towards a neighbouring Ni)", "isotope": "33S", "quadrupole_coupling_size_MHz": 10.7, "highest_NQR_line_MHz": 5.33}}}, "structure": {"origin_choice": 2, "cell": {"a": 4.312, "c": 8.729}, "sites": [["Sr", "2c", 0.25, 0.25, 0.3104], ["Ni", "2c", 0.25, 0.25, 0.9139], ["S", "2a", 0.75, 0.25, 0], ["S", "2c", 0.25, 0.25, 0.6512]], "relaxed_in": "r²SCAN", "starting_structure": "a calculated one from the Open Quantum Materials Database"}, "ground_state": {"method": "r²SCAN", "program": "our DFT code", "energy_above_hull_meV_per_atom": 92, "magnetic_order": "antiferromagnetic"}, "notes_on_the_results": {"notes": ["By Löwdin's projections, S1's p orbital along the axis of Vzz holds 1.60 electrons, and the two across it 1.54 each on average; S2's p orbital along the axis of Vzz holds 1.53 electrons, and the two across it 1.66 each on average. These counts move charge from anions to cations, so they compare only between sites with like neighbours, and to about 0.03 electron. In our tests an imbalance of under 0.2 electron followed the gradient poorly.", "At Sr and Ni, a coarser mesh of k-points may change the gradient by up to a quarter, or by 0.04 × 10²¹ V/m² where it is small.", "Where the asymmetry is near 1, Vzz's sign and axis say little."]}, "run_times": {"this_property": ["Our DFT code, r²SCAN single point with electric field gradients, 2 runs (16 atoms, spin-polarised): 58 s (280 k-points) and 3.1 min (576 k-points) on 16 vCPUs (Intel Xeon).", "Our DFT code, r²SCAN single point (16 atoms, 280 k-points, spin-polarised): 91 s on 16 vCPUs (Intel Xeon).", "Together these used 89 vCPU-minutes."]}}